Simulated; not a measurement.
{"formula": "NaAuP", "space_group": "C2/m", "property": "Bader charges", "method": {"name": "r²SCAN, with Bader's analysis of the density", "program": "our DFT code", "known_error": "In our tests on over 100 crystals, our DFT code's and VASP's mean charges of an element differed by 0.01 e in the median, and by about 0.3 e at most, in perchlorates, where our DFT code's match a calculation with all the electrons."}, "notes": ["A Bader charge is not an oxidation state: in a salt it's usually smaller, and in an alloy it also counts how the atoms share the space.", "Our own script averages the atoms' charges, and gives any maximum of the density on a bond between two like atoms of a non-metal or metalloid to those atoms.", "Electrons between the atoms, as in an electride, count as an atom's unless the density has a maximum there.", "The values leave out spin–orbit coupling."], "values": {"mean_charges_e": {"Na": 0.84, "Au": -0.39, "P": -0.46}, "mean_basin_volumes_Å3": {"Na": 10.0, "Au": 29.6, "P": 25.2}}, "structure": {"cell": {"a": 9.089, "b": 5.723, "c": 6.083, "beta": 125.04}, "sites": [["Na", "4i", 0.1225, 0, 0.358], ["Au", "4e", 0.25, 0.25, 0], ["P", "4i", 0.4942, 0, 0.3101]], "relaxed_in": "r²SCAN", "starting_structure": "a calculated one from the Open Quantum Materials Database"}, "ground_state": {"method": "r²SCAN", "program": "our DFT code", "energy_above_hull_meV_per_atom": 38, "magnetic_order": "none"}, "run_times": {"this_property": ["Our DFT code, r²SCAN single point with Bader charges (6 atoms, 648 k-points): 20 s on 4 vCPUs (Intel Xeon)."]}}